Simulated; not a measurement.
{"formula": "Ti4Ru7Ge6", "space_group": "Im-3m", "property": "relaxed structure and formation energy", "method": {"name": "r²SCAN", "program": "dft", "known_error": "On alloys and other crystals with few anions or none in our tests, it missed measured formation enthalpies by 0.05 eV per atom and volumes by 1.5% on average. Its competing phases and elements may have used any of our builds. Put on one zero, their energies agreed within 0.13 meV per atom in nine of ten, but about one magnetic run in fifty ended in another state."}, "notes": ["A learned potential took the relaxation's first steps, and DFT finished it. No distortion of lower symmetry was looked for, except any that an order of spins or orbitals brings, so the crystal may be unstable against one.", "The hull is built from a list of measured and predicted phases of these elements, in the same method. Most of those were relaxed by a learned potential and then loosely by DFT, which in a few left the potential's cell as it was.", "In our tests the cohesive energies of 22 transition metals missed by 0.4 eV per atom on average, and a compound carries its elements' errors in proportion.", "A label such as Ru1 counts that element's sites, in the structure's order.", "The formation energy is relative to ω-Ti (lower in r²SCAN than its usual form), hcp Ru and diamond Ge.", "Our list of phases has no other structure of this formula, so none was compared."], "caution": "Some of these results are doubtful; see the notes after them.", "values": {"formation_energy_eV_per_atom": -0.506, "energy_above_hull_meV_per_atom": 162, "cohesive_energy_eV_per_atom": 5.57, "band_gap_eV": 0.0, "states_at_fermi_level_per_eV_per_atom": 0.1, "unenhanced_sommerfeld_coefficient_mJ_per_K2_per_mol_of_atoms": 0.24, "density_g_per_cm3": 8.8, "volume_Å3_per_atom": 14.82, "magnetic_order": "none", "dimensions_of_bonding": 3, "is_polar": false, "nearest_neighbours_Å": {"Ru–Ge": 2.43, "Ti–Ru": 2.81}, "neighbours": {"Ti": "6 Ru at 2.81 Å and 6 Ge at 2.85 Å [distorted cuboctahedron]", "Ru1": "6 Ge at 2.43 Å [octahedron]", "Ru2": "4 Ge at 2.52 Å, 4 Ru at 2.81 Å and 4 Ti at 2.81 Å [cuboctahedron]", "Ge": "5 Ru (1 at 2.43 and 4 at 2.52 Å) and 4 Ti at 2.85 Å"}, "shortest_distances_of_other_pairs_Å": {"Ge–Ge": 3.09, "Ti–Ti": 3.98}, "lowest_mixture_of_other_formulas": [{"formula": "Ru2TiGe", "space_group": "Fm-3m", "share_of_atoms": 0.824, "formation_energy_eV_per_atom": -0.764, "structure_is_from": "the Materials Project"}, {"formula": "Ge", "share_of_atoms": 0.123}, {"formula": "Ti5Ge4", "space_group": "Pnma", "share_of_atoms": 0.053, "formation_energy_eV_per_atom": -0.737, "structure_is_from": "the Materials Project"}], "energy_above_that_mixture_meV_per_atom": 162}, "structure": {"cell": {"a": 7.958}, "sites": [["Ti", "8c", 0.25, 0.25, 0.25], ["Ru", "2a", 0, 0, 0], ["Ru", "12d", 0.25, 0, 0.5], ["Ge", "12e", 0.3056, 0, 0]], "relaxed_in": "r²SCAN", "before_relaxation": {"source": "a guess, made by putting other elements into a known structure and scaling its cell", "space_group": "Im-3m", "cell": {"a": 8.008}, "sites": [["Ti", "8c", 0.25, 0.25, 0.25], ["Ru", "2a", 0, 0, 0], ["Ru", "12d", 0.25, 0, 0.5], ["Ge", "12e", 0.3086, 0, 0]]}}, "notes_on_the_results": {"notes": ["The states at the Fermi level are averaged over about 0.1 eV. Its bands overlap so little that this average may be what gives it most of them, so they and the Sommerfeld coefficient are only rough.", "No lower state came from starting with parallel spins.", "It has no gap, as the valence and conduction bands overlap, by at least 0.05 eV.", "Its bands, in r²SCAN, touch or overlap only slightly, and that functional can close a real gap."]}, "run_times": {"relaxation_and_ground_state": ["The learned potential PET-MAD, first guess at the structure, which DFT may not use (17 atoms): 14 s on 4 vCPUs (AMD EPYC).", "r²SCAN single point, 5 runs (17 atoms): from 12 s (5×5×5 k-mesh, light settings) to 18 s (7×7×7 k-mesh) on 4 vCPUs (Intel Xeon), summing to 77 s.", "r²SCAN relaxation (17 atoms, 6×6×6 k-mesh, 4 steps): 9 s on 16 vCPUs (Intel Xeon).", "r²SCAN single point with band energies, 2 runs (17 atoms, 6×6×6 k-mesh): 9 s (bands at 51 k-points) and 15 s (bands at 133 k-points) on 16 vCPUs (AMD EPYC).", "r²SCAN single point with band energies (17 atoms, 6×6×6 k-mesh, bands at 12 k-points): 22 s on 4 vCPUs (Intel Xeon).", "Together these used 16 vCPU-minutes."]}}